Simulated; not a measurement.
{"formula": "HfOS", "space_group": "P2_13", "property": "self-trapping of a carrier as a small polaron", "of": {"carrier": "hole"}, "method": {"name": "r²SCAN supercell at one k-point, searched from several distortions in PBEsol, with the carrier's self-interaction avoided by taking its energy from an orbital of the distorted, neutral cell and its forces from a run with a twentieth of it, and corrected for the cell's size", "program": "VASP 6.6.1, with our DFT code for the permittivities, and pydefect 0.10.1 for the correction", "known_error": "In 34 cases in oxides and halides, of which only three were free holes, it agreed with measurement on whether a carrier traps itself."}, "notes": ["A starting distortion around a single atom was calculated for S and O, and for no other element.", "The values leave out spin–orbit coupling.", "The remaining notes are on the crystal's structure and ground state.", "The gap in r²SCAN is typically 20 to 30% too narrow, by our tests.", "With spin–orbit coupling a gap in r²SCAN is usually too narrow, so it needn't be nearer the real one than the gap without."], "caution": "The crystal's structure or ground state is in some doubt; see the notes after the results.", "values": {"trapping_energy_eV": 0.0}, "structure": {"cell": {"a": 5.681}, "sites": [["Hf", "4a", 0.32, 0.32, 0.32], ["O", "4a", 0.9048, 0.9048, 0.9048], ["S", "4a", 0.5812, 0.5812, 0.5812]], "relaxed_in": "r²SCAN", "starting_structure": "a calculated one from the Materials Project"}, "ground_state": {"method": "r²SCAN", "program": "our DFT code", "energy_above_hull_meV_per_atom": 0, "magnetic_order": "none"}, "notes_on_the_results": {"notes": ["The supercell has 48 atoms, and its images lie 9.8 Å apart. In that cell, at one mean-value k-point, away from Γ, VASP relaxed three starting distortions with PBEsol, in which none bound the hole, and then the likeliest that hadn't stayed localised with r²SCAN. In r²SCAN, at that k-point, the undistorted cell's highest filled orbital is 66% on S, 19% on O and 15% on Hf, counting only what lies within spheres about the atoms.", "No self-trapped hole was found. Held on a pair of S that were 3.54 Å apart, it costs 0.3 eV more than a free one in PBEsol. From the likeliest other starting structure it spread too far to count as localised in both functionals, even when the forces that it exerts on the atoms were artificially increased. So the trapping energy is given as 0. A large polaron, wider than the cell, isn't ruled out.", "The remaining notes are on the crystal's structure and ground state.", "Learned potentials relaxed some other structures of this formula and put them higher, and DFT didn't calculate them, so one may still be lower."]}, "run_times": {"this_property": ["Our DFT code, r²SCAN single point (12 atoms, 54 k-points): 14 s on 4 vCPUs (Intel Xeon).", "Our DFT code, r²SCAN DFPT Γ-point phonons, permittivity and Born charges with their ground state (12 atoms, 54 k-points, further k-points of its own for the field's response): 19 s on 16 vCPUs (AMD EPYC).", "pydefect, finite-size charge corrections, 3 runs: 2 to 3 s each on 4 vCPUs, summing to 8 s."]}}